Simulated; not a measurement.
{"formula": "Pr9Ga4", "space_group": "I4/m", "property": "surface energy and work function", "of": {"face": "(0 0 1)", "termination": "Pr9Ga4, with Pr9Ga4 at 2.61 Å beneath it as cut"}, "method": {"name": "r²SCAN on a slab", "program": "our DFT code", "known_error": "In our r²SCAN tests, work functions were 0.2 eV too low on average and up to 0.7 (37 faces of 16 crystals), and five elements' mean surface energies within 21% of measurement; compounds' are untested."}, "notes": ["The surface stress is rough: in our test on one face of a metal, it went from 0.8 to 1.9 N/m with the mesh and the thickness.", "The cut breaks 16.1 Pr–Ga (3.10 to 3.86 Å) and 16.1 Pr–Pr (3.46 to 3.80 Å) bonds per nm², for the two new faces together.", "The slab is bare and stoichiometric. A learned potential (PET-OMat) chose its cut and starting positions, from which r²SCAN relaxed it. A reconstruction may have been missed, and no other thickness was tried.", "The remaining notes are on the crystal's structure and ground state.", "Pr is calculated as trivalent, with its 4f electrons held in the core, so their moment and levels are left out. Its PAW file is pslibrary's, regenerated with an added f projector that was set by agreement with VASP."], "structure": {"cell": {"a": 12.21, "c": 5.225}, "sites": [["Pr", "2a", 0, 0, 0], ["Pr", "8h", 0.0928, 0.3698, 0], ["Pr", "8h", 0.3149, 0.6141, 0], ["Ga", "8h", 0.1137, 0.7695, 0]], "relaxed_in": "r²SCAN", "starting_structure": "a calculated one from the Materials Project", "slab": {"atoms": 52, "thickness_A": 10.4, "surface_cell": {"a": 12.21, "b": 12.21, "gamma": 90.0}}}, "values": {"surface_energy_J_per_m2": 0.92, "work_function_eV": 3.12, "tensile_surface_stress_averaged_over_directions_N_per_m": 1.1, "outer_atoms_move_out_from_slab_middle_A": {"Pr": {"least": 0.0, "greatest": 0.17}, "Ga": -0.25}}, "ground_state": {"method": "r²SCAN", "program": "our DFT code", "energy_above_hull_meV_per_atom": 4, "magnetic_order_without_4f_moments": "none"}, "run_times": {"this_property": ["The learned potential PET-OMat, first guess at the structure, which DFT may not use (13 atoms): 9 s on 4 vCPUs (AMD EPYC).", "The learned potential PET-OMat, screening and relaxations of candidate slabs, 3 runs (at most 112 atoms): from 50 s (1 face) to 4.7 min (13 faces) on 16 vCPUs, summing to 6.3 min.", "Our DFT code, r²SCAN relaxation in a fixed cell, 6 runs (cell with vacuum): from 56 s (26 atoms, 28 k-points, 6 steps) to 5.2 min (52 atoms, 16 k-points, 8 steps) on 16 vCPUs, summing to 12 min.", "Our DFT code, r²SCAN single point, 11 runs: from 23 s (13 atoms, 625 k-points) to 3.5 min (52 atoms, 36 k-points, cell with vacuum) on 16 vCPUs, summing to 14 min.", "Together these used 8.6 vCPU-hours.", "These runs were for 6 cuts of its faces together."]}}